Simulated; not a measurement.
{"formula": "Mg4TeSe3", "space_group": "R3m", "property": "point defect", "of": {"defect": "Tb on Mg's site", "site": ["Mg", "3a", 0, 0, 0.4936]}, "method": {"name": "HSE06 supercell at one k-point, with the atoms held where r²SCAN+rVV10 left them after a search in PBEsol, and corrected for its size, with the 4f electrons of Tb held in the core, as many as Tb³⁺ has", "program": "VASP 6.6.1, with our DFT code for the band gap and the permittivities, and pydefect 0.10.1 for the correction", "known_error": "This sort of defect wasn't checked systematically, but donors' levels deeper than 0.1 eV were 0.3 eV from measured ones on average, and anion vacancies' 0.5 eV; any level at which the 4f shell of Tb gains or loses an electron is missing, and so is any charge that needs one."}, "notes": ["Charges from +1 to −1 were calculated, in a supercell of 56 atoms whose images lie 11.3 Å apart. There, at one mean-value k-point, away from Γ, VASP relaxed 13 defect structures with PBEsol, and then, with r²SCAN+rVV10, the best at each charge that the defect held. A relaxation stops, often at its first step in the second functional, once it is predicted to gain under 4 meV more in the first or 8 meV in the second, and that gain is counted. One that runs out of steps may have up to 50 meV left. The size correction (after Kumagai and Oba) uses a static permittivity of 6.9. Of three sites it is on the one that is lowest at a charge of +1, by 0.04 and 0.14 eV in PBEsol. Its other charges were started only there, and on another site its levels may differ. Of the four sites that Mg has, only three were calculated.", "The 4f electrons of Tb are held in the core, so any band edge, level or trapping that they would bring is left out.", "Only the nearest neighbours are listed, so longer bonds may be left out.", "The remaining notes are on the crystal's structure and ground state.", "The gap in r²SCAN+rVV10 is typically 20 to 30% too narrow, by our tests.", "With spin–orbit coupling a gap in r²SCAN+rVV10 is usually too narrow, so it needn't be nearer the real one than the gap without."], "caution": "Some of these results are doubtful; see the notes after them.", "values": {"host_band_gap_eV": 2.46, "stable_charges": [1, 0], "further_charges_may_be_stable": true, "transition_levels": [{"charges": "+1/0", "above_valence_band_eV": null, "below_conduction_band_eV": null}]}, "structure": {"cell": {"a": 4.278, "c": 42.023}, "sites": [["Mg", "3a", 0, 0, 0], ["Mg", "3a", 0, 0, 0.2403], ["Mg", "3a", 0, 0, 0.4936], ["Mg", "3a", 0, 0, 0.7467], ["Te", "3a", 0, 0, 0.3065], ["Se", "3a", 0, 0, 0.0611], ["Se", "3a", 0, 0, 0.5547], ["Se", "3a", 0, 0, 0.8078]], "relaxed_in": "r²SCAN+rVV10", "starting_structure": "a calculated one, made by putting other elements into a structure from the Materials Project or the Crystallography Open Database and relaxing it with the learned potential PET-OMat"}, "ground_state": {"method": "r²SCAN+rVV10", "program": "our DFT code", "energy_above_hull_meV_per_atom": 37, "magnetic_order": "none"}, "notes_on_the_results": {"notes": ["VASP then ran HSE06 on four of the defect's structures and on the perfect cell, with the atoms held. Those are the states that were stable in r²SCAN or might become so, and the hybrid hasn't tested any other charge. The valence-band top is the perfect cell's highest level, moved by r²SCAN's step from its k-point to the true top, and the gap of 2.5 eV is HSE06's by our DFT code. These values leave out spin–orbit coupling, which narrows the ground state's gap by 0.27 eV.", "As the Fermi level rises through the gap, the defect's charge goes from +1 to 0. (+1/0) isn't settled: at a charge of 0, the study in r²SCAN, with self-interaction taken out, traps its electron, and the hybrid binds it less than that study does, and by under 0.6 eV if at all, on a structure from that study. It isn't known whether the defect can turn negative.", "Counting from the valence-band top, the study from r²SCAN+rVV10's energies, in the same gap, has (+1/0) at 2.04 eV. That study's energy at a charge of 0 isn't plain r²SCAN's, whose self-interaction tends to spread a carrier. The trapped electron's energy is taken from its orbital, as calculated in the same structure without that carrier.", "At a charge of +1, it has 4 Se at 2.72 Å, where Mg had 4 Se at 2.57 to 2.60 Å.", "With self-interaction taken out, the study in r²SCAN traps an electron 0.42 eV from the conduction-band bottom, at a charge of 0. Methods can differ by half an eV or more on such a carrier, even on one structure.", "These further numbers aren't settled. A state at a charge of 0 isn't counted, since a carrier is bound less than in r²SCAN with its self-interaction taken out. If it is counted, then by HSE06's own states, at +1, 0 and −1, (+1/0) lies 0.07 eV below the conduction-band bottom.", "No starting structure put a second electron into the first one's distortion, so a state with two may lie lower than any here, which would deepen its level or add one.", "HSE06 often makes so wide a gap too narrow, by a few tenths of an eV or, in the widest, by over 2 eV, so levels may lie further from one edge or both than is given, and one just inside the true gap may be missed."]}, "run_times": {"this_property": ["Our DFT code, r²SCAN single point, 2 runs (8 atoms): 5 s (49 k-points) and 6 s (196 k-points) on 4 vCPUs (AMD EPYC 9R45).", "Our DFT code, r²SCAN single point with band energies, 3 runs (8 atoms): from 6 s (49 k-points, bands at 8 k-points) to 15 s (49 k-points, bands at 41 k-points) on 4 vCPUs, summing to 30 s.", "Our DFT code, HSE06 single point with band energies (8 atoms, 49 k-points, bands at 1 k-point): 48 s on 16 vCPUs (Intel Xeon).", "Our DFT code, r²SCAN DFPT Γ-point phonons, permittivity and Born charges with their ground state (8 atoms, 100 k-points, further k-points of its own for the field's response): 5 s on one H100 GPU.", "pydefect, finite-size charge corrections, 20 runs: 2 to 3 s each on 4 vCPUs, summing to 46 s.", "Its runs, timed or not, include those on the perfect crystal, and the semilocal search for the defect's structures."]}}